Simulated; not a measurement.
{"formula": "RbYHgCl6", "space_group": "P-31c", "property": "relaxed structure and formation energy", "method": {"name": "r²SCAN+rVV10", "program": "dft"}, "notes": ["A learned potential took the relaxation's first steps, and DFT finished it. No distortion of lower symmetry was looked for, except any that an order of spins or orbitals brings, so the crystal may be unstable against one.", "The values with spin–orbit coupling rest on a further run, with no atom moved. All the others leave it out.", "The hull is built from a list of measured and predicted phases of these elements, in the same method. Most of those were relaxed by a learned potential and then loosely by DFT, which in a few left the potential's cell as it was.", "In our tests the cohesive energies of 22 transition metals missed by 0.4 eV per atom on average, and a compound carries its elements' errors in proportion.", "Our list of phases has no other structure of this formula, so none was compared.", "The gap of a halide in r²SCAN+rVV10 is typically 25 to 35% too narrow, by our tests."], "structure": {"cell": {"a": 6.921, "c": 13.832}, "sites": [["Rb", "2b", 0, 0, 0], ["Y", "2c", "1/3", "2/3", 0.25], ["Hg", "2d", "2/3", "1/3", 0.25], ["Cl", "12i", 0.0039, 0.3787, 0.1387]], "relaxed_in": "r²SCAN+rVV10", "before_relaxation": {"source": "a calculated one from the Alexandria database", "space_group": "P-31c", "cell": {"a": 7.036, "c": 14.483}, "sites": [["Rb", "2b", 0, 0, 0], ["Y", "2c", "1/3", "2/3", 0.25], ["Hg", "2d", "2/3", "1/3", 0.25], ["Cl", "12i", 0.0066, 0.3805, 0.1431]]}}, "values": {"formation_energy_eV_per_atom": -1.986, "energy_above_hull_meV_per_atom": 51, "cohesive_energy_eV_per_atom": 3.52, "band_gap_eV": 3.35, "gap_is_direct": true, "least_direct_gap_eV": 3.35, "density_g_per_cm3": 3.4, "volume_Å3_per_atom": 31.88, "magnetic_order": "none", "formation_energy_with_spin_orbit_eV_per_atom": -1.982, "band_gap_with_spin_orbit_eV": 3.32, "least_direct_gap_with_spin_orbit_eV": 3.32, "dimensions_of_bonding": 3, "is_polar": false, "nearest_neighbours_Å": {"Y–Cl": 2.65, "Hg–Cl": 2.68, "Rb–Cl": 3.24}, "neighbours": {"Rb": "6 Cl at 3.24 Å [RbCl₆ octahedron]", "Y": "6 Cl at 2.65 Å [YCl₆ octahedron, angles 83 to 99°]", "Hg": "6 Cl at 2.68 Å [HgCl₆ octahedron, angles 82 to 99°]", "Cl": "1 Y at 2.65 Å, 1 Hg at 2.68 Å and 1 Rb at 3.24 Å"}, "shortest_distances_of_other_pairs_Å": {"Y–Hg": 4.0}, "lowest_mixture_of_other_formulas": [{"formula": "RbY2Cl7", "space_group": "Pnma", "share_of_atoms": 0.444, "formation_energy_eV_per_atom": -2.672, "structure_is_from": "the Materials Project"}, {"formula": "RbHg5Cl11", "space_group": "C2/m", "share_of_atoms": 0.378, "formation_energy_eV_per_atom": -1.037, "structure_is_from": "the Materials Project"}, {"formula": "Rb2YCl5", "space_group": "Pnma", "share_of_atoms": 0.178, "formation_energy_eV_per_atom": -2.575, "structure_is_from": "Alexandria"}], "energy_above_that_mixture_meV_per_atom": 51}, "notes_on_the_results": {"notes": ["Through its 6 Cl, Y shares edges with 3 Hg. Through its 6 Cl, Hg shares edges with 3 Y. That count leaves out Rb.", "The formation energy is relative to bcc Rb, hcp Y (ferromagnetic in r²SCAN+rVV10, unlike the real metal; the moments lower that metal by about 40 meV per Y atom), solid Hg and Cl₂ molecules.", "No moments survive from a start with parallel spins.", "The band gap is direct, at Γ."], "on_the_method": {"known_error": "On compounds with a large volume per atom in our tests, it missed measured formation enthalpies by 0.06 eV per atom and volumes by 1.7% on average. Its competing phases and elements may have used any of our builds. Put on one zero, their energies agreed within 0.13 meV per atom in nine of ten, but about one magnetic run in fifty ended in another state."}}, "run_times": {"relaxation_and_ground_state": ["The learned potential PET-MAD, first guess at the structure, which DFT may not use (18 atoms): 14 s on 4 vCPUs (AMD EPYC).", "r²SCAN+rVV10 single point, 2 runs (18 atoms): 8 s (75 k-points) and 12 s (32 k-points, spin-polarised) on 16 vCPUs (Intel Xeon).", "r²SCAN+rVV10 single point (18 atoms, 12 k-points): 17 s on 4 vCPUs (Intel Xeon).", "r²SCAN+rVV10 relaxation, 2 runs (18 atoms, 32 k-points): 13 s (2 steps) and 15 s (7 steps) on 16 vCPUs (Intel Xeon).", "r²SCAN+rVV10 single point with band energies (18 atoms, 32 k-points, bands at 28 k-points): 11 s on 16 vCPUs (Intel Xeon).", "r²SCAN+rVV10 single point with band energies (18 atoms, 32 k-points, bands at 3 k-points): 27 s on 4 vCPUs (Intel Xeon).", "r²SCAN+rVV10+SOC single point with band energies (18 atoms, 12 k-points, bands at 8 k-points): 13 s on 16 vCPUs (Intel Xeon).", "Together these used 23 vCPU-minutes."]}}